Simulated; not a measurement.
{"formula": "CsKHI3", "space_group": "Cmcm", "property": "relaxed structure and formation energy", "method": {"name": "r²SCAN+rVV10", "program": "our DFT code"}, "notes": ["A learned potential took the relaxation's first steps, and DFT finished it. No distortion of lower symmetry was looked for, except any that an order of spins or orbitals brings, so the crystal may be unstable against one.", "The values with spin–orbit coupling rest on a further run, with no atom moved. All the others leave it out. In our tests on six compounds, our DFT code and VASP differed by 0.01 eV per atom on average in the coupling's effect on the formation energy.", "The hull is built from a list of measured and predicted phases of these elements, in the same method. Most of those were relaxed by a learned potential and then loosely by DFT, which in a few left the potential's cell as it was.", "A label such as I1 counts that element's sites, in the structure's order.", "The formation energy is relative to bcc Cs, bcc K, H₂ molecules and solid I₂.", "Our list of phases has no other structure of this formula, so none was compared.", "The gap of a halide in r²SCAN+rVV10 is typically 25 to 35% too narrow, by our tests.", "With spin–orbit coupling a gap in r²SCAN+rVV10 is usually too narrow, so it needn't be nearer the real one than the gap without."], "structure": {"cell": {"a": 5.302, "b": 17.378, "c": 11.387}, "sites": [["Cs", "4c", 0, 0.257, 0.25], ["K", "4a", 0, 0, 0], ["H", "4c", 0, 0.627, 0.25], ["I", "4c", 0, 0.9031, 0.25], ["I", "8f", 0, 0.3695, 0.5812]], "relaxed_in": "r²SCAN+rVV10", "before_relaxation": {"source": "a calculated one from the Alexandria database", "space_group": "Cmcm", "cell": {"a": 5.368, "b": 18.269, "c": 11.758}, "sites": [["Cs", "4c", 0, 0.2629, 0.25], ["K", "4a", 0, 0, 0], ["H", "4c", 0, 0.6261, 0.25], ["I", "4c", 0, 0.9055, 0.25], ["I", "8f", 0, 0.37, 0.5861]]}}, "values": {"formation_energy_eV_per_atom": -1.118, "energy_above_hull_meV_per_atom": 66, "cohesive_energy_eV_per_atom": 2.52, "band_gap_eV": 4.03, "gap_is_direct": true, "least_direct_gap_eV": 4.03, "density_g_per_cm3": 3.51, "volume_Å3_per_atom": 43.72, "magnetic_order": "none", "formation_energy_with_spin_orbit_eV_per_atom": -1.105, "band_gap_with_spin_orbit_eV": 3.76, "least_direct_gap_with_spin_orbit_eV": 3.76, "dimensions_of_bonding": 3, "is_polar": false, "nearest_neighbours_Å": {"H–I": 1.92, "K–I": 3.31, "Cs–I": 3.67}, "neighbours": {"Cs": "8 I (2 at 3.67, 4 at 3.94 and 2 at 4.25 Å)", "K": "6 I (2 at 3.31 and 4 at 3.61 Å) [KI₆ octahedron, angles 84 to 96°]", "H": "2 I at 1.92 Å (176° apart)", "I1": "2 K at 3.31 Å (119° apart) and 2 Cs at 3.67 Å", "I2": "1 H at 1.92 Å, 2 K at 3.61 Å and 3 Cs (2 at 3.94 and 1 at 4.25 Å)"}, "lowest_mixture_of_other_formulas": [{"formula": "CsI3", "space_group": "Pnma", "share_of_atoms": 0.333, "formation_energy_eV_per_atom": -0.954, "structure_is_from": "the Materials Project"}, {"formula": "KI", "space_group": "Fm-3m", "share_of_atoms": 0.333, "formation_energy_eV_per_atom": -1.693, "structure_is_from": "the Materials Project"}, {"formula": "H2", "space_group": "I4/mmm", "share_of_atoms": 0.167, "formation_energy_eV_per_atom": -0.004, "structure_is_from": "the Materials Project"}, {"formula": "CsI", "space_group": "Pm-3m", "share_of_atoms": 0.167, "formation_energy_eV_per_atom": -1.802, "structure_is_from": "the Materials Project"}], "energy_above_that_mixture_meV_per_atom": 66}, "notes_on_the_results": {"notes": ["No moments survive from a start with parallel spins.", "The band gap is direct, at Γ."], "on_the_method": {"known_error": "On compounds with a large volume per atom in our tests, it missed measured formation enthalpies by 0.06 eV per atom and volumes by 1.7% on average. Its competing phases and elements may have used any of our builds. Put on one zero, their energies agreed within 0.13 meV per atom in nine of ten, but about one magnetic run in fifty ended in another state."}}, "run_times": {"relaxation_and_ground_state": ["The learned potential PET-MAD, first guess at the structure, which DFT may not use (12 atoms): 14 s on 4 vCPUs (AMD EPYC).", "Our DFT code, r²SCAN+rVV10 single point, 2 runs (12 atoms): 10 s (12 k-points) and 24 s (24 k-points, spin-polarised) on 4 vCPUs (Intel Xeon).", "Our DFT code, r²SCAN+rVV10 relaxation, 2 runs (12 atoms): 15 s (24 k-points, 6 steps) and 24 s (96 k-points, 2 steps) on 16 vCPUs (Intel Xeon).", "Our DFT code, r²SCAN+rVV10 single point with band energies (12 atoms, 24 k-points, bands at 49 k-points): 19 s on 16 vCPUs (Intel Xeon).", "Our DFT code, r²SCAN+rVV10 single point with band energies (12 atoms, 24 k-points, bands at 4 k-points): 13 s on 4 vCPUs (Intel Xeon).", "Our DFT code, r²SCAN+rVV10+SOC single point with band energies, 2 runs (12 atoms, 12 k-points): 14 s (bands at 9 k-points) and 22 s (with a search for the band edges over many further k-points) on 16 vCPUs (Intel Xeon).", "Together these used 29 vCPU-minutes."]}}